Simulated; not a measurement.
{"formula": "Li2SrMnCl8", "space_group": "P-1", "property": "band gap", "method": {"name": "HSE06, without phonons or spin–orbit coupling", "program": "dft", "known_error": "In our tests on 44 magnetic insulators of 3d metals, HSE06 missed the measured gap, mostly an edge of absorption, by 0.7 eV on average, and was usually too wide."}, "notes": ["Whether the gap is direct is judged in the zone of the magnetic cell, which is twice as large as the crystal's primitive cell and folds its bands.", "The remaining notes are on the crystal's structure and ground state.", "r²SCAN+U+rVV10 can choose the wrong magnetic order, or give one to a crystal that really has none."], "caution": "The crystal's structure or ground state is in some doubt; see the notes after the results.", "values": {"band_gap_eV": 1.73, "gap_type": "indirect, but nearly direct", "least_direct_gap_eV": 1.75, "sizes_of_the_largest_moments_within_atomic_spheres_μB": {"Mn": 3.17}}, "structure": {"cell": {"a": 6.094, "b": 6.335, "c": 8.074, "alpha": 65.92, "beta": 89.47, "gamma": 81.3}, "sites": [["Li", "2i", 0.4771, 0.3134, 0.2004], ["Sr", "1a", 0, 0, 0], ["Mn", "1b", 0, 0, 0.5], ["Cl", "2i", 0.0747, 0.2746, 0.2165], ["Cl", "2i", 0.154, 0.2029, 0.6342], ["Cl", "2i", 0.3343, 0.7787, 0.5149], ["Cl", "2i", 0.4332, 0.7234, 0.0707]], "relaxed_in": "r²SCAN+U+rVV10 (U = 1.7 eV on Mn)", "starting_structure": "a calculated one from the Alexandria database"}, "ground_state": {"method": "r²SCAN+U+rVV10", "program": "dft", "energy_above_hull_meV_per_atom": 76, "band_gap_eV": 0.87, "magnetic_order": "antiferromagnetic", "kind_of_order_is_decided_in_this_method": false}, "notes_on_the_results": {"notes": ["The remaining notes are on the crystal's structure and ground state.", "The magnetic order is undecided, since the lowest states are too close to rank with confidence.", "The gap depends on the order: in r²SCAN+U+rVV10 and on the same k-points, another state, with a net moment of 3.0 μB per formula unit, has a gap that is 0.20 eV narrower."]}, "run_times": {"this_property": ["HSE06 single point with band energies (24 atoms, 16 k-points, bands at 4 k-points, spin-polarised): 69 s on 32 vCPUs (Intel Xeon)."]}}